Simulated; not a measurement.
{"formula": "CrAu5", "space_group": "Cmmm", "property": "Mössbauer parameters", "of": {"nucleus": "197Au"}, "method": {"name": "r²SCAN", "program": "dft", "known_error": "Those of linear gold(I) were 11 to 38% too small, and those of square-planar gold(III) up to 1.9 mm/s off, most of all where the measured one is near zero. These runs use the DFT code's usual PAW data, as the ground state did."}, "notes": ["The hyperfine field rests on the calculated magnetic order, leaves out its orbital and dipolar parts, which can be as large, and isn't given as a value. It has hardly been tested at this nucleus, and may be several times off.", "Spin–orbit coupling is left out, which can move the gradients at and beside Au. In our tests it moved some heavy elements' by next to nothing, and Bi's in Bi₂Se₃ by over half.", "The gradients are those of the magnetic state, whose order, uneven filling of the orbitals or slight distortion can give a site a gradient or an asymmetry that the structure's symmetry forbids.", "Where the asymmetry is near 1, the signs and Vzz's axis say little.", "The remaining notes are on the crystal's structure and ground state.", "r²SCAN puts the magnetic metals Cr, Fe and Co too low in energy beside many of their compounds, so one that has been made can seem unstable, most of all where that element is among its competing phases.", "r²SCAN can give a metal moments that are too large, or that the real one lacks, and can choose the wrong order."], "caution": "Some of these results are doubtful; see the notes after them.", "values": {"sites": {"Au1": {"isomer_shift_mm_per_s": null, "quadrupole_splitting_mm_per_s": -0.62, "Vzz_1e21_V_per_m2": -5.62, "asymmetry": 0.46, "Vzz_axis": "along b", "contact_hyperfine_field_T": null}, "Au2": {"isomer_shift_mm_per_s": null, "quadrupole_splitting_mm_per_s": -0.15, "contact_hyperfine_field_T": null}, "Au3": {"isomer_shift_mm_per_s": null, "quadrupole_splitting_mm_per_s": -0.33, "Vzz_1e21_V_per_m2": -2.84, "asymmetry": 0.81, "Vzz_axis": "along a", "contact_hyperfine_field_T": null}}}, "structure": {"cell": {"a": 4.147, "b": 12.376, "c": 4.02}, "sites": [["Cr", "2a", 0, 0, 0], ["Au", "2c", 0.5, 0, 0.5], ["Au", "4i", 0, 0.3366, 0], ["Au", "4j", 0, 0.1636, 0.5]], "relaxed_in": "r²SCAN", "starting_structure": "a calculated one from the Alexandria database"}, "ground_state": {"method": "r²SCAN", "program": "dft", "energy_above_hull_meV_per_atom": 10, "magnetic_order": "antiferromagnetic"}, "notes_on_the_results": {"notes": ["The parameters are for atoms at rest. Velocities are for the γ ray of 77.3 keV. The splitting has the sign of eQVzz, for the ground level's tabulated quadrupole moment Q of +547 mb (Stone, IAEA, INDC(NDS)-0833, 2021). A site's number counts its element's sites in the structure's order.", "At Au1 the isomer shift comes out as +0.79 mm/s.", "At Au1 the calculation gives a contact hyperfine field of size 84.3 T.", "At Au2 the isomer shift comes out as +0.15 mm/s.", "At Au2, a coarser mesh of k-points changes the quadrupole splitting by 0.04 mm/s.", "So its gradient, in 10²¹ V/m², isn't given as a value: Vzz = −1.43 along c and η = 0.09.", "At Au2 the calculation gives a contact hyperfine field of size 12.6 T.", "At Au3 the isomer shift comes out as +0.37 mm/s.", "At Au3 the calculation gives a contact hyperfine field of size 47.2 T.", "By Löwdin's projections in the DFT code, Au1's d orbitals hold 9.74 electrons, and dxy + dx²−y² − (dxz + dyz)/2 − dz² is 0.00, with z along the axis of Vzz; Au2's d orbitals hold 9.76 electrons, and dxy + dx²−y² − (dxz + dyz)/2 − dz² is 0.00, with z along the axis of Vzz; Au3's d orbitals hold 9.75 electrons, and dxy + dx²−y² − (dxz + dyz)/2 − dz² is 0.00, with z along the axis of Vzz. These counts move charge from anions to cations, so they compare only between sites with like neighbours, and to about 0.03 electron. A positive imbalance makes Vzz more positive, but uneven p orbitals, which aren't counted, often outweigh it.", "The isomer shift is against a source in Pt, from the density at the nucleus by a straight line that is fitted to the measured shifts of 12 sites. It misses those by nearly a fifth of their range, so the shift isn't given as a value."]}, "run_times": {"this_property": ["r²SCAN single point with electric field gradients (12 atoms, 968 k-points, spin-polarised): 1.8 min on 16 vCPUs (Intel Xeon).", "r²SCAN single point with electric field gradients on a coarser k-mesh as a check, 3 runs (12 atoms, 432 k-points, spin-polarised): 39 to 43 s each on 16 vCPUs (Intel Xeon), summing to 2.1 min.", "r²SCAN search for the lowest filling of the orbitals with electric field gradients on a coarser k-mesh as a check (12 atoms, 432 k-points, spin-polarised): 39 s on 16 vCPUs (Intel Xeon).", "r²SCAN single point (12 atoms, 432 k-points, spin-polarised): 23 s on 16 vCPUs (AMD EPYC).", "Together these used 78 vCPU-minutes."]}}